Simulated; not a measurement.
{"material": "amorphous SiO₂/largely crystalline HfO₂ with an oxide layer of 75% Yb and 25% Sr", "family": "dipole layers between amorphous silica and largely crystalline hafnia", "design": {"dopant": "Yb", "codopant": "Sr", "share": 25}, "added_cations_1e14_per_cm2": {"Sr": 1.81, "Yb": 5.44}, "method": "Learned potentials made this structure. NEP89 quenched the two films, and PET-MAD relaxed them, and then, with every mass set to 25 u, melted the middle of the stack at 5000 K, held it at 3200 K for 4.5 ps, cooled it to 1400 K in 9 ps and then to 100 K, and relaxed it. r²SCAN in VASP at 420 eV (PAW, Γ point, dipole correction) then relaxed it for up to 12 steps, towards 0.12 eV/Å. Atoms tagged 0 stayed where the potentials put them, and those tagged 2 moved as one body. A threshold shift is the vacuum step of a blank, which is the same stack with a layer of HfO₂, less this stack's. The learned potential is poor for open 4f shells, so it melted Lu in place of Yb, and only the DFT relaxation tells the two apart. There Yb is trivalent, with its 4f electrons held in the core, so their levels are left out of the gap. Our DFT code has no PAW file of Eu, Gd or Yb with 4f in the core, so VASP calculated these cells. The undoped ones are our DFT code's.", "check_against_measurements": "This method missed its check: for six elements, differences between mean shifts were 0.32 V off, where 0.25 was allowed and predicting no change gives 0.44. That supports a large change's direction, and not its size. The other quantities are unchecked. Measured with Sr alone, in other stacks: the most negative of five caps of unknown dose (Kirsch et al., Applied Physics Letters, 2008), whose shifts were 0.25 to 0.6 V in size (Sivasubramani et al., VLSI Symposium 2007). No measured shift was compared for Yb.", "limits": "There is no silicon channel, gate metal or fixed charge, and the layer was put at the interface by hand. The potentials have no explicit long-range electrostatics. PET-MAD's energies favour large dipoles more than r²SCAN's do, so it probably exaggerates differences between layers. The slab's free faces can set its gap. The melt's height is fixed by an assumed volume for each oxide, which the added thickness mostly repeats.", "note": "This is one small glass. Its step scatters from glass to glass by 0.6 to 1.2 V, depending on the layer, so only the mean of many is a prediction. A state's shares are of its weight inside VASP's PAW spheres, and another division would give other shares.", "zero_of_the_shifts": "The blank only adds HfO₂ to HfO₂, which should shift nothing, yet its vacuum step lies 0.26 ± 0.05 V from that of the stack with no layer, for an unknown cause. So the zero of these shifts is unsure by about that much, and those from the blank were mostly more negative than the measured ones.", "threshold_shift_of_all_cells_V": {"mean": -0.468, "standard_error": 0.078, "cells": 127, "mean_from_the_stack_with_no_layer": -0.205}, "r2SCAN": {"vacuum_step_hafnia_less_silica_eV": -3.017, "slab_gap_eV": 2.869, "highest_filled_state_shares": {"O": 0.91, "Si": 0.0, "Hf": 0.0, "Yb": 0.08, "Sr": 0.0}, "lowest_empty_state_shares": {"O": 0.15, "Si": 0.0, "Hf": 0.85, "Yb": 0.0, "Sr": 0.0}, "threshold_shift_V": 1.425, "largest_force_left_eV_per_angstrom": 0.635, "dopants": {"Sr": {"effective_coordination_number": 5.96, "oxygen_bond_angstrom": 2.577, "share_of_its_oxygens_on_Si": 0.14, "share_of_its_oxygens_on_Hf": 0.79}, "Yb": {"effective_coordination_number": 4.7, "oxygen_bond_angstrom": 2.17, "share_of_its_oxygens_on_Si": 0.54, "share_of_its_oxygens_on_Hf": 0.54}}, "Si_O_Si_bridges": 41, "oxygens_on_one_Si": 14, "O_O_bonds": 0}, "structure_from_the_learned_potentials": {"cell_angstrom": [10.5, 10.5, 29.0], "elements": "O O O Si O Si O Si O O O Si Si O Si O Si O O Si O O O Si Si O O O Si Si O Si O Si O Si O Si O Si O O Si O Si O O O O Si O O O O O O O O O O Si O Si O Si O O O O O Si O O O O O Hf O Hf Hf Hf Hf O O O O Hf O O Hf O O Hf O O Hf O O Hf O O O Hf O O O O Hf O Hf Hf O O O Hf O Hf O Hf O Hf O O Hf O O O O O O O O O O Hf Hf O Hf O Hf O O Hf O Yb O Yb Yb O Yb O O O Yb Yb O O O Sr Sr O O O", "tags": "0001011001011100000101101101110001101010100110110100101011000011010100011111211122112121222222122211211121212212221112121112222121121121221221121111111111111111111", "positions_angstrom": [[5.747, 2.725, 7.632], [1.735, 3.892, 5.663], [0.318, 4.396, 7.81], [6.18, 3.15, 9.123], [6.294, 5.914, 7.492], [6.03, 1.84, 14.995], [2.223, 3.954, 9.662], [0.259, 4.372, 6.182], [9.318, 0.576, 5.402], [8.311, 5.422, 12.087], [5.131, 6.697, 5.396], [10.45, 8.199, 11.944], [0.904, 4.809, 9.282], [1.205, 0.888, 14.612], [8.843, 1.992, 6.062], [10.344, 5.91, 5.779], [7.461, 5.685, 8.594], [9.013, 8.357, 6.042], [1.593, 8.544, 7.766], [7.743, 6.8, 11.476], [6.5, 4.325, 5.441], [5.259, 8.801, 10.203], [8.843, 7.959, 11.806], [5.953, 2.95, 6.043], [1.434, 7.985, 9.301], [6.421, 7.407, 12.183], [3.918, 0.04, 8.628], [10.276, 4.649, 10.436], [9.457, 4.273, 11.8], [4.134, 8.919, 9.027], [9.634, 3.344, 5.572], [9.035, 6.769, 6.244], [1.346, 0.962, 8.434], [10.423, 0.343, 13.822], [7.904, 0.307, 11.803], [6.416, 5.857, 5.863], [0.411, 8.62, 10.417], [2.049, 9.017, 6.283], [4.95, 4.043, 9.743], [10.226, 0.905, 8.465], [7.341, 6.571, 9.93], [4.352, 7.884, 7.735], [3.193, 3.701, 6.391], [1.247, 6.398, 9.204], [3.571, 3.702, 10.613], [0.735, 9.336, 5.426], [2.877, 8.378, 9.886], [3.409, 4.758, 11.804], [9.304, 1.963, 7.631], [5.138, 8.376, 11.821], [8.743, 6.346, 7.816], [9.842, 10.011, 7.738], [5.449, 9.797, 12.567], [4.4, 3.028, 5.478], [0.004, 9.288, 13.247], [3.531, 5.275, 6.872], [9.759, 1.002, 9.988], [3.865, 7.708, 12.484], [7.236, 1.981, 5.727], [2.794, 10.474, 6.391], [9.833, 9.723, 6.138], [7.792, 6.409, 5.288], [9.044, 1.358, 11.388], [10.204, 1.263, 12.545], [3.943, 6.858, 6.499], [0.774, 6.961, 12.495], [7.516, 4.09, 8.911], [8.623, 2.919, 11.48], [2.828, 7.73, 5.685], [3.059, 2.506, 7.514], [2.815, 0.906, 7.743], [6.539, 1.852, 9.945], [9.112, 0.315, 14.905], [2.052, 2.826, 16.849], [2.503, 2.994, 19.963], [7.712, 9.769, 17.625], [0.461, 5.663, 23.281], [3.513, 9.651, 16.852], [3.869, 4.16, 15.857], [6.511, 6.91, 15.966], [2.212, 8.327, 22.177], [7.459, 5.664, 23.281], [9.852, 2.788, 16.91], [0.22, 10.206, 17.017], [7.461, 6.916, 21.698], [7.395, 4.371, 18.69], [9.21, 8.327, 22.18], [9.235, 9.141, 20.039], [7.458, 4.192, 21.894], [5.707, 3.076, 22.184], [0.459, 9.442, 21.894], [9.208, 4.516, 23.709], [7.461, 0.411, 23.287], [7.458, 1.665, 21.706], [5.279, 5.443, 15.385], [0.46, 0.41, 23.288], [5.714, 9.764, 23.709], [2.21, 4.514, 23.711], [5.376, 10.048, 17.152], [7.56, 8.085, 14.838], [7.462, 9.445, 21.89], [5.442, 5.782, 19.882], [7.295, 6.395, 19.513], [10.046, 1.121, 18.916], [5.705, 1.708, 23.66], [1.858, 8.435, 20.066], [2.208, 6.956, 23.649], [0.944, 2.607, 18.529], [5.71, 6.959, 23.651], [3.958, 5.663, 23.28], [6.29, 2.889, 18.114], [3.956, 4.19, 21.891], [9.208, 9.762, 23.712], [9.211, 1.706, 23.66], [0.7, 6.505, 19.589], [9.232, 6.068, 19.732], [3.911, 1.254, 19.581], [2.207, 1.704, 23.662], [7.458, 10.039, 19.606], [5.707, 4.518, 23.706], [0.482, 9.664, 19.035], [5.268, 10.282, 19.383], [7.774, 6.587, 17.46], [2.208, 3.073, 22.186], [0.459, 6.915, 21.696], [3.96, 6.916, 21.696], [2.212, 9.761, 23.707], [2.115, 0.638, 18.834], [9.212, 6.957, 23.653], [7.006, 2.454, 16.191], [2.603, 5.919, 19.229], [0.46, 1.663, 21.704], [5.294, 2.853, 19.987], [6.453, 8.244, 19.868], [9.208, 3.076, 22.185], [3.949, 4.584, 19.643], [3.957, 1.664, 21.704], [5.712, 8.327, 22.177], [4.529, 4.193, 17.774], [3.962, 0.411, 23.287], [3.964, 9.443, 21.893], [7.507, 1.442, 18.687], [8.976, 0.931, 17.045], [0.46, 4.19, 21.894], [0.486, 3.909, 15.028], [0.448, 4.489, 18.822], [5.591, 1.256, 11.627], [2.206, 0.668, 16.396], [4.532, 2.478, 15.094], [9.206, 4.845, 17.635], [2.373, 4.952, 14.853], [4.64, 1.519, 17.705], [3.798, 2.214, 11.186], [2.62, 6.157, 12.951], [7.318, 9.899, 13.628], [6.009, 0.219, 15.393], [6.557, 1.779, 13.51], [9.994, 5.511, 15.849], [9.872, 7.949, 15.788], [4.034, 7.884, 19.119], [10.396, 4.11, 13.094], [5.435, 8.031, 17.098], [0.311, 7.787, 18.147]]}, "structure_after_r2SCAN": {"cell_angstrom": [10.5, 10.5, 29.0], "elements": "O O O Si O Si O Si O O O Si Si O Si O Si O O Si O O O Si Si O O O Si Si O Si O Si O Si O Si O Si O O Si O Si O O O O Si O O O O O O O O O O Si O Si O Si O O O O O Si O O O O O Hf O Hf Hf Hf Hf O O O O Hf O O Hf O O Hf O O Hf O O Hf O O O Hf O O O O Hf O Hf Hf O O O Hf O Hf O Hf O Hf O O Hf O O O O O O O O O O Hf Hf O Hf O Hf O O Hf O Yb O Yb Yb O Yb O O O Yb Yb O O O Sr Sr O O O", "tags": "0001011001011100000101101101110001101010100110110100101011000011010100011111211122112121222222122211211121212212221112121112222121121121221221121111111111111111111", "positions_angstrom": [[5.747, 2.725, 7.632], [1.735, 3.892, 5.663], [0.318, 4.396, 7.81], [6.199, 3.133, 9.123], [6.294, 5.914, 7.492], [5.622, 1.618, 14.516], [2.201, 3.958, 9.776], [0.259, 4.372, 6.182], [9.318, 0.576, 5.402], [8.384, 5.472, 12.124], [5.131, 6.697, 5.396], [10.37, 8.196, 11.855], [0.93, 4.813, 9.252], [1.036, 0.985, 14.466], [8.843, 1.992, 6.062], [10.344, 5.91, 5.779], [7.461, 5.685, 8.594], [9.013, 8.357, 6.042], [1.593, 8.544, 7.766], [7.719, 6.781, 11.474], [6.5, 4.325, 5.441], [5.195, 8.816, 10.227], [8.726, 8.037, 11.803], [5.953, 2.95, 6.043], [1.435, 7.964, 9.268], [6.338, 7.287, 12.171], [3.918, 0.04, 8.628], [10.209, 4.799, 10.32], [9.511, 4.336, 11.712], [4.099, 8.915, 8.996], [9.634, 3.344, 5.572], [9.035, 6.769, 6.244], [1.346, 0.962, 8.434], [10.332, 0.351, 13.635], [7.822, 0.286, 11.68], [6.416, 5.857, 5.863], [0.315, 8.504, 10.321], [2.049, 9.017, 6.283], [4.943, 3.962, 9.777], [10.226, 0.905, 8.465], [7.333, 6.566, 9.932], [4.352, 7.884, 7.735], [3.193, 3.701, 6.391], [1.407, 6.367, 9.187], [3.58, 3.503, 10.604], [0.735, 9.336, 5.426], [2.824, 8.483, 9.888], [3.498, 4.303, 11.984], [9.304, 1.963, 7.631], [4.967, 8.148, 11.794], [8.743, 6.346, 7.816], [9.842, 10.011, 7.738], [5.246, 9.523, 12.625], [4.4, 3.028, 5.478], [0.094, 9.366, 13.017], [3.531, 5.275, 6.872], [9.725, 1.021, 9.968], [3.708, 7.31, 12.236], [7.236, 1.981, 5.727], [2.794, 10.474, 6.391], [9.833, 9.723, 6.138], [7.792, 6.409, 5.288], [8.893, 1.426, 11.286], [10.049, 1.363, 12.464], [3.943, 6.858, 6.499], [0.591, 6.963, 12.565], [7.516, 4.09, 8.911], [8.61, 3.024, 11.419], [2.828, 7.73, 5.685], [3.059, 2.506, 7.514], [2.815, 0.906, 7.743], [6.593, 1.81, 9.898], [8.969, 0.174, 14.582], [1.798, 2.505, 16.656], [2.393, 2.689, 19.543], [7.75, 9.279, 17.257], [0.373, 5.389, 22.776], [3.549, 9.426, 16.681], [4.081, 3.96, 15.256], [6.584, 6.72, 15.455], [2.124, 8.053, 21.671], [7.371, 5.39, 22.776], [9.633, 2.35, 16.657], [0.207, 9.87, 16.608], [7.373, 6.642, 21.192], [7.272, 3.965, 18.357], [9.122, 8.053, 21.674], [9.165, 8.635, 19.611], [7.37, 3.918, 21.388], [5.619, 2.802, 21.678], [0.371, 9.168, 21.388], [9.12, 4.242, 23.203], [7.373, 0.137, 22.782], [7.37, 1.391, 21.2], [5.268, 5.4, 14.78], [0.372, 0.136, 22.782], [5.626, 9.49, 23.203], [2.122, 4.24, 23.205], [5.456, 9.835, 16.845], [7.848, 7.853, 14.527], [7.374, 9.171, 21.384], [5.272, 5.485, 19.344], [7.148, 6.062, 19.047], [9.742, 0.556, 18.616], [5.617, 1.434, 23.154], [1.797, 8.098, 19.6], [2.12, 6.682, 23.143], [0.72, 2.164, 18.246], [5.622, 6.685, 23.145], [3.87, 5.389, 22.774], [6.099, 2.638, 17.608], [3.868, 3.916, 21.385], [9.12, 9.488, 23.206], [9.123, 1.432, 23.154], [0.57, 6.138, 19.129], [9.088, 5.746, 19.216], [3.786, 0.913, 19.156], [2.119, 1.43, 23.156], [7.472, 9.697, 19.146], [5.619, 4.244, 23.2], [0.416, 9.265, 18.56], [5.28, 10.07, 19.002], [7.563, 6.117, 17.027], [2.12, 2.799, 21.68], [0.371, 6.641, 21.19], [3.872, 6.642, 21.19], [2.124, 9.487, 23.201], [1.949, 0.321, 18.535], [9.124, 6.683, 23.148], [6.229, 2.733, 15.565], [2.438, 5.583, 18.782], [0.372, 1.389, 21.198], [5.146, 2.569, 19.477], [6.362, 7.947, 19.363], [9.12, 2.801, 21.679], [3.792, 4.255, 19.098], [3.869, 1.39, 21.198], [5.624, 8.053, 21.671], [4.384, 3.977, 17.216], [3.874, 0.137, 22.781], [3.876, 9.169, 21.387], [7.192, 1.005, 17.841], [8.959, 0.435, 16.631], [0.372, 3.916, 21.388], [0.596, 3.451, 14.75], [0.262, 4.061, 18.532], [5.404, 0.792, 11.188], [2.474, 0.608, 15.959], [4.004, 1.942, 14.719], [9.075, 4.429, 17.256], [2.392, 4.681, 14.655], [4.428, 1.268, 17.285], [3.728, 1.942, 10.854], [2.348, 5.767, 12.728], [7.279, 9.618, 13.346], [6.059, 0.137, 15.111], [6.065, 1.667, 13.019], [10.037, 5.02, 15.536], [10.182, 7.404, 15.167], [3.898, 7.539, 18.463], [10.659, 4.199, 12.83], [5.484, 7.874, 16.495], [0.282, 7.397, 17.658]]}, "run_times": ["melt and quench of 2 cells with the learned potential PET-MAD, 64 runs (163 atoms): 2,283 to 5,986 s each on 4 vCPUs (AMD EPYC, Intel Xeon).", "r²SCAN relaxation in VASP, 127 runs (163 atoms): 1,312 to 5,011 s each on 16 vCPUs (AMD EPYC, Intel Xeon).", "HSE06 single point in VASP, 4 runs (163 atoms): 970 to 1,998 s each on 16 vCPUs (AMD EPYC)."]}